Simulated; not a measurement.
{"material": "amorphous Fe₅₄Co₂₈Hf₁₈", "nominal_atomic_percent": {"Co": 28.0, "Fe": 54.0, "Hf": 18.0}, "how_its_cells_were_made": "The learned potential PET-OMat-S 1.0 cooled 4 melts of about 100 atoms (starting temperature 1700 to 2000 K) at 14 to 16 K/ps, with its pressure corrected to DFT's, to 45% of their starting temperature, and then to 300 K in a few ps. VASP, in r²SCAN at one k-point, with collinear spin from a ferromagnetic start, then relaxed each glass's atoms and volume at 0 K. So fast a quench leaves more disorder than a real glass has, and the composition may really crystallise or unmix.", "cell": "Number 2 of 3. One cell's values scatter about the glass's.", "atoms_in_the_cell": {"Co": 28, "Fe": 54, "Hf": 18}, "structure": {"method": "A learned potential's quench, relaxed in r²SCAN by VASP.", "cubic_cell_side_angstrom": 11.005, "positions_angstrom": {"Co": [[5.67, 2.24, 7.02], [8.04, 4.61, 9.85], [7.54, 5.27, 3.34], [2.65, 10.78, 7.82], [0.69, 5.31, 9.33], [9.12, 7.58, 7.68], [3.97, 6.54, 0.86], [6.14, 4.07, 5.31], [4.84, 0.52, 8.32], [4.39, 2.29, 5.01], [9.42, 6.27, 4.49], [10.63, 5.94, 7.21], [9.63, 6.3, 9.48], [3.95, 5.31, 4.87], [8.45, 0.94, 2.99], [5.37, 6.22, 6.89], [1.32, 5.33, 0.92], [10.16, 3.99, 5.65], [0.77, 1.0, 0.41], [0.76, 5.67, 5.08], [6.36, 4.41, 8.16], [5.19, 4.92, 2.55], [2.93, 1.7, 9.69], [3.77, 3.04, 2.89], [7.93, 7.87, 3.75], [2.51, 6.5, 9.97], [2.26, 9.07, 6.26], [8.07, 10.82, 9.96]], "Fe": [[4.25, 7.92, 5.62], [2.45, 5.29, 2.94], [6.17, 2.88, 3.21], [0.17, 7.09, 0.25], [4.52, 5.73, 9.12], [3.03, 1.52, 1.01], [2.98, 2.01, 7.22], [9.04, 9.77, 7.91], [5.37, 7.99, 10.72], [0.34, 9.39, 0.87], [0.19, 0.35, 2.65], [2.53, 10.3, 1.64], [8.16, 2.7, 6.69], [9.36, 1.16, 8.14], [10.06, 4.59, 0.12], [5.39, 2.5, 0.81], [4.11, 7.07, 3.24], [9.27, 8.69, 10.4], [4.74, 3.05, 9.23], [10.06, 2.29, 1.72], [7.4, 10.27, 4.28], [2.8, 8.6, 10.87], [9.79, 3.74, 8.41], [10.53, 10.69, 9.75], [0.92, 3.22, 10.6], [1.47, 0.3, 5.42], [10.97, 7.31, 2.96], [9.6, 2.1, 10.42], [7.16, 0.3, 7.15], [8.46, 3.21, 4.22], [7.31, 1.11, 0.93], [6.19, 6.97, 2.0], [9.57, 9.45, 3.01], [2.12, 7.78, 1.96], [0.74, 1.66, 8.81], [1.98, 10.57, 10.03], [2.49, 0.97, 3.46], [4.17, 4.12, 6.94], [9.47, 10.99, 0.92], [2.65, 4.04, 8.87], [6.42, 9.68, 8.87], [0.33, 10.61, 7.43], [5.96, 5.14, 10.94], [1.44, 2.93, 2.15], [2.07, 7.39, 4.47], [5.67, 8.84, 3.81], [10.78, 2.14, 4.07], [6.77, 1.46, 5.0], [3.32, 9.47, 3.83], [0.99, 3.98, 7.28], [6.07, 6.49, 4.63], [10.98, 2.01, 6.53], [4.5, 8.91, 1.68], [0.99, 9.48, 3.67]], "Hf": [[10.67, 8.25, 5.72], [0.71, 8.31, 8.84], [1.98, 3.38, 4.93], [4.81, 10.85, 10.74], [7.84, 3.68, 1.32], [7.11, 2.13, 9.39], [8.05, 5.46, 6.51], [7.2, 9.46, 1.36], [7.08, 7.04, 9.14], [4.1, 8.57, 8.39], [10.6, 4.65, 2.91], [2.44, 6.26, 7.05], [8.69, 6.73, 1.24], [9.45, 0.24, 5.44], [4.58, 10.76, 5.87], [3.42, 4.12, 0.45], [6.98, 8.53, 6.34], [5.13, 0.44, 2.78]]}}, "density": {"method": "The volume that VASP's r²SCAN gave after the learned potential's quench.", "known_error": "Against 31 measured amorphous metals it was 3% high on average, and its root-mean-square error in a change was 9%.", "g_per_cm3": 9.81}}